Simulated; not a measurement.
{"title": "P(SiH₃)₃(g) → P(SiH₃)₂* + SiH₃*, at two bonded surface atoms (bare Ge and bare Ge) on otherwise H-covered Ge(110)", "sort": "dissociative adsorption", "process": "epitaxy on Ge from the vapour, or its doping, pretreatment or contamination", "equation": "P(SiH₃)₃(g) → P(SiH₃)₂* + SiH₃*", "surface": "H-covered Ge(110): unreconstructed. Each dangling bond bears H, except at the reacting site. The site is two bonded surface atoms (Ge and Ge), which are bare. What it costs to uncover a site isn't counted. In the equation, * marks a group on the surface.", "molecules": ["trisilylphosphine"], "series": [{"series": "dissociative adsorption, as the reaction changes (crystal: Ge; face: (110); cover of the other sites: H; at two bonded surface atoms (bare Ge and bare Ge))", "what_changes": "the reaction", "here": "P(SiH₃)₃(g) → P(SiH₃)₂* + SiH₃*"}, {"series": "dissociative adsorption, as the crystal changes (reaction: P(SiH₃)₃(g) → P(SiH₃)₂* + SiH₃*; face: (110); cover of the other sites: H; site: two bonded surface atoms)", "what_changes": "the crystal", "here": "Ge, at two bonded surface atoms (bare Ge and bare Ge)"}, {"series": "dissociative adsorption, as the face changes (reaction: P(SiH₃)₃(g) → P(SiH₃)₂* + SiH₃*; crystal: Ge; cover of the other sites: H)", "what_changes": "the face", "here": "(110), at two bonded surface atoms (bare Ge and bare Ge)"}], "method": {"slab": "The slab has 5 atomic layers, and was built at the bulk's r²SCAN+rVV10 lattice constants. Its lowest layer is held, as is the underside's ending of H. The top's reconstruction and cover were chosen, and weren't tested against others. For this record DFT relaxed all but the 24 held atoms of the slab's 82 (Ge₆₀H₂₂), in a periodic cell of 12.00 by 11.31 Å at 90° (1.36 nm²) that is 27.5 Å high.", "dft": "Plane-wave PAW DFT in our DFT code, with a cutoff of 510 eV (around which the plane waves fade out), a 2×2 mesh of k-points shifted from Γ by 0.5 and 0.5 of a step, Gaussian smearing of 0.02 eV and a dipole correction. Each gas is one molecule in a box, at the same cutoff. Structures were converged on r²SCAN+rVV10's own forces, to 0.03 eV/Å unless a doubt says otherwise, by our optimiser, in which a learned potential only chooses the next point. Each energy is then a single point with a search for lower electronic states, magnetic ones included. The values in HSE06-D3(BJ), rev-vdW-DF2 and RPBE are such single points on r²SCAN+rVV10's structures, and not those methods' own minima or saddles. RPBE has no dispersion term, so can put a state that dispersion binds, as it does a large adsorbed molecule, far too high.", "search": "Paths were searched with the potential PET-MAD (PET-MAD-S 1.6, learned from r²SCAN without spin), with D3(BJ) added. From 2 choices of reacting atoms it relaxed 145 poses with the bonds half made, tried to climb from 26 of them to saddles, and drove the bonds from 10 other starts, and found 34 paths, repeats included. 3 of the lowest paths were then tried in DFT. The record gives one that runs downhill from the gas if there is one, and otherwise the lowest, preferring those without side reactions. Each saddle has a negative curvature in DFT, and was followed down on both sides. A lower path, or another reaction altogether, may exist. Any barrier between the gas and the path's start wasn't searched for in DFT.", "clusters": "A value “on a cluster” is the slab's in HSE06-D3(BJ), plus the named method's less HSE06-D3(BJ)'s on H21Ge6PSi3, which is cut from each structure around the reacting atoms, with H on its 10 cut bonds. A gas is its own cluster. Those runs are our DFT code's, all-electron and scalar-relativistic, with the functionals in x2c-TZVPPall with added diffuse functions, and with no counterpoise correction. Whatever the cluster leaves out, such as most of a molecule's binding by dispersion, stays the hybrid's. As a test of the cut, the change from r²SCAN+rVV10 to HSE06-D3(BJ) in the barrier differs by 0.01 eV between cluster and slab, or 3% of that value.", "zero_point_terms": "They are harmonic, from the vibrations of 13 atoms at and around the reacting bonds, with all the others held. Each is for r²SCAN+rVV10's own states, and needn't suit a method whose value is between others. None is given for a value whose free molecule isn't wholly among those atoms.", "warnings": "The optimiser's points go through the program's interface for dynamics, which can warn of a trajectory's energy whenever the search jumps to an unrelated structure. A real change of electronic state at a given structure shows against its single point, and is then listed as a doubt."}, "known_errors": ["This sort of step missed our check against measurements. Against 3 measured activation energies of hydrides' and HCl's sticking on Si(001) and Ge(001), with zero-point terms added and the lowest of our mechanisms for each, r²SCAN+rVV10 was off by 0.33 eV on average (98% of their mean size), and too low in each. On the same structures the error was 0.26 eV (77%) in HSE06-D3(BJ), 0.21 eV (62%) in rev-vdW-DF2, 0.19 eV (57%) in RPBE. An apparent activation energy of sticking is only a rough measure of the saddle's energy from the gas.", "In 94 random steps of this kind, a second search with two to four times the tries found a path more than 0.1 eV lower, or one with no barrier, in 6, where barriers averaged 1.0 eV. Six slower ones hadn't ended, and neither search can find a mechanism that wasn't among its routes.", "On our structures, mostly of non-metals, VASP's single points repeated 133 of r²SCAN+rVV10's barriers to 0.008 eV on average (1% of their mean size), and 159 reaction energies to 0.012 eV (1%). A finer k-mesh moved such values by under 0.01 eV on average (under 1%), and by 0.17 eV at most.", "Energies are electronic ones, extrapolated to no smearing, with no zero-point, thermal or entropy terms and no spin–orbit coupling. They hold for this slab and coverage, and the slab's size wasn't varied for this case."], "reacting_bonds": {"site_and_mechanism": "P(SiH₃)₂ goes to a surface Ge atom and SiH₃ to the other", "bonds_to_form": ["P83–Ge8", "Si84–Ge4"], "bonds_to_break": ["P83–Si84"]}, "outcome": "One saddle was found on the path.", "values": [{"quantity": "barrier", "definition": "The energy of the saddle less that of the path's start.", "eV": {"r²SCAN+rVV10": 0.33, "HSE06-D3(BJ)": 0.36, "rev-vdW-DF2": 0.43, "RPBE": 0.4, "ωB97M-V on a cluster": 0.51}, "agreement": "The slab's 3 methods with dispersion span 0.10 eV, or 30% of r²SCAN+rVV10's value.", "zero_point_term_to_add_eV": {"r²SCAN+rVV10": -0.02}}, {"quantity": "saddle's energy from the gas", "definition": "The energy of the saddle less that of the reactants apart. It's negative where the saddle lies below the gas's level.", "eV": {"r²SCAN+rVV10": -0.62, "HSE06-D3(BJ)": -0.93, "rev-vdW-DF2": -0.4, "RPBE": 0.61, "ωB97M-V on a cluster": -0.62}, "agreement": "The slab's 3 methods with dispersion agree on the sign, and span 0.53 eV, or 85% of r²SCAN+rVV10's value. RPBE, without dispersion, has the opposite sign to r²SCAN+rVV10."}, {"quantity": "reverse barrier", "definition": "The energy of the saddle less that of the path's end.", "eV": {"r²SCAN+rVV10": 0.94, "HSE06-D3(BJ)": 1.0, "rev-vdW-DF2": 0.82, "RPBE": 0.71, "ωB97M-V on a cluster": 1.16}, "agreement": "The slab's 3 methods with dispersion span 0.18 eV, or 19% of r²SCAN+rVV10's value.", "zero_point_term_to_add_eV": {"r²SCAN+rVV10": -0.02}}, {"quantity": "largest rise", "definition": "Each method's own largest rise from one state to a later one, between the reactants and the products, among the states that it calculated. In r²SCAN+rVV10 it's from the path's start to the saddle.", "eV": {"r²SCAN+rVV10": 0.33, "HSE06-D3(BJ)": 0.36, "rev-vdW-DF2": 0.43, "RPBE": 0.61, "ωB97M-V on a cluster": 0.51}, "agreement": "The slab's 3 methods with dispersion span 0.10 eV, or 30% of r²SCAN+rVV10's value.", "zero_point_term_to_add_eV": {"r²SCAN+rVV10": -0.02}}, {"quantity": "adsorption energy", "definition": "The energy of the path's start less that of the reactants apart. It's negative where the gas binds. In that state Ge8–P83 formed already, though none of the step's bonds has parted. Only places near the reacting sites were searched.", "eV": {"r²SCAN+rVV10": -0.95, "HSE06-D3(BJ)": -1.28, "rev-vdW-DF2": -0.83, "RPBE": 0.21, "ωB97M-V on a cluster": -1.13}, "agreement": "The slab's 3 methods with dispersion agree on the sign, and span 0.45 eV, or 47% of r²SCAN+rVV10's value. RPBE, without dispersion, has the opposite sign to r²SCAN+rVV10."}, {"quantity": "reaction energy", "definition": "The energy of the path's end less that of the reactants apart. It's negative where the step releases energy. The product is the minimum in which this path ends, and may not be the lowest.", "eV": {"r²SCAN+rVV10": -1.56, "HSE06-D3(BJ)": -1.92, "rev-vdW-DF2": -1.22, "RPBE": -0.1, "ωB97M-V on a cluster": -1.78}, "agreement": "The slab's 3 methods with dispersion agree on the sign, and span 0.70 eV, or 45% of r²SCAN+rVV10's value. RPBE, without dispersion, has the same sign as r²SCAN+rVV10."}, {"quantity": "reaction energy to the lowest product found", "definition": "The same equation's energy, to the lowest product of a separate search over sites and conformers, which a learned potential proposed and DFT relaxed. No path to that product was calculated. This case's series take this value. Its route or site, before it relaxed: P(SiH₃)₂ goes to a surface Ge atom and SiH₃ to the other. In it Ge4 is bonded to Si84, Ge7, Ge8 and Ge16; Ge8 is bonded to P83, Ge4, Ge5 and Ge20; P83 is bonded to Si88, Si92 and Ge8; Si84 is bonded to H85, H86, H87 and Ge4.", "eV": {"r²SCAN+rVV10": -1.82, "HSE06-D3(BJ)": -2.22, "rev-vdW-DF2": -1.46, "RPBE": -0.28}, "agreement": "The slab's 3 methods with dispersion agree on the sign, and span 0.76 eV, or 42% of r²SCAN+rVV10's value. RPBE, without dispersion, has the same sign as r²SCAN+rVV10."}], "rate_constants": {"about": "log₁₀ of rates in s⁻¹ over one saddle at one site, by harmonic transition-state theory. Each takes its method's energies, and r²SCAN+rVV10's quantum vibrations of the atoms that the zero-point terms cover, with those under 50 cm⁻¹ raised to that. The spread is that of the methods with dispersion. It isn't the whole error, since tunnelling, other paths, anharmonic motion and the other atoms' entropy are left out. None is given where a barrier is too low for the theory, or from a molecule that the method binds by under 3kT. They haven't been checked against measurements, and aren't rates of growth or etching.", "tables": [{"of": "From the path's start over the saddle. The molecule can desorb instead, so this doesn't rank gases by how readily they react.", "rates": [{"celsius": 300, "log10_per_second": {"r²SCAN+rVV10": 9.6, "HSE06-D3(BJ)": 9.4, "rev-vdW-DF2": 8.7, "RPBE": null, "ωB97M-V on a cluster": 8.1}, "spread_in_decades": 1.5}, {"celsius": 400, "log10_per_second": {"r²SCAN+rVV10": 10.0, "HSE06-D3(BJ)": 9.8, "rev-vdW-DF2": 9.3, "RPBE": null, "ωB97M-V on a cluster": 8.7}, "spread_in_decades": 1.3}, {"celsius": 500, "log10_per_second": {"r²SCAN+rVV10": 10.3, "HSE06-D3(BJ)": 10.2, "rev-vdW-DF2": 9.7, "RPBE": null, "ωB97M-V on a cluster": 9.2}, "spread_in_decades": 1.1}]}, {"of": "Backwards from the path's end over the saddle.", "rates": [{"celsius": 300, "log10_per_second": {"r²SCAN+rVV10": 4.5, "HSE06-D3(BJ)": 4.0, "rev-vdW-DF2": 5.5, "RPBE": 6.5, "ωB97M-V on a cluster": 2.6}, "spread_in_decades": 2.9}, {"celsius": 400, "log10_per_second": {"r²SCAN+rVV10": 5.7, "HSE06-D3(BJ)": 5.3, "rev-vdW-DF2": 6.6, "RPBE": 7.4, "ωB97M-V on a cluster": 4.1}, "spread_in_decades": 2.5}, {"celsius": 500, "log10_per_second": {"r²SCAN+rVV10": 6.6, "HSE06-D3(BJ)": 6.2, "rev-vdW-DF2": 7.4, "RPBE": 8.1, "ωB97M-V on a cluster": 5.2}, "spread_in_decades": 2.2}]}]}, "states": {"about": "All of these are r²SCAN+rVV10's, unless a key names another method. An atom's number is its place in the cell, and a bonded neighbour is any atom within about 1.3 times the sum of the covalent radii, which at a saddle can be a mere contact. Energies count from the surface before the step, with any arriving gas far away. An imaginary wavenumber is from DFT's curvature along a direction that the optimiser's model gave, so its size is a lower limit. Stiff vibrations are the harmonic ones above 1300 cm⁻¹, of the atoms around the reacting bonds alone. Bader's charges are left out where their basins were doubtful, and on a slab with covalent bonds between like atoms, where their signs can mislead. Löwdin's are on another scale, and are too positive by the electrons that their orbitals miss, as their mean shows. A slab's gap and edges are those of the whole thin slab at its k-points, surface states and underside included, so they aren't the material's own. Those points omit Γ, so they can overstate even the slab's gap, and serve only to compare states. Where a molecule has no bound empty level, its LUMO is a state of its box. The dipole is the whole cell's, and is positive where its positive end is on top.", "in_order": [{"state": "the surface before the step", "is": "a minimum", "bonded_neighbours_Å": {"Ge4": "Ge8 2.43, Ge7 2.43, Ge16 2.43", "Ge8": "Ge4 2.43, Ge5 2.50, Ge20 2.57"}, "loewdin_charges_e": {"Ge4": 0.18, "Ge8": -0.08, "mean of all atoms": 0.03}, "gap_eV": {"r²SCAN+rVV10": 0.98, "HSE06-D3(BJ)": 1.33}, "band_edges_from_the_vacuum_eV": {"r²SCAN+rVV10": {"highest_filled": -5.0, "lowest_empty": -4.02}, "HSE06-D3(BJ)": {"highest_filled": -5.14, "lowest_empty": -3.81}}, "dipole_e_Å": -0.06}, {"state": "the arriving gas", "is": "a molecule of Si₃PH₉", "lengths_Å": {"P83–Si84": 2.25}, "stiff_vibrations_per_cm": [2203, 2218, 2226], "bonded_neighbours_Å": {"P83": "Si84 2.25, Si92 2.25, Si88 2.25", "Si84": "H87 1.48, H85 1.48, H86 1.49, P83 2.25"}, "loewdin_charges_e": {"P83": -0.25, "Si84": 0.53, "mean of all atoms": 0.05}, "homo_lumo_gap_eV": {"r²SCAN+rVV10": 5.89, "HSE06-D3(BJ)": 6.32}}, {"state": "the path's start", "is": "a minimum", "energy_eV": -0.95, "lengths_Å": {"P83–Ge8": 2.55, "Si84–Ge4": 3.49, "P83–Si84": 2.27}, "stiff_vibrations_per_cm": [2197, 2247, 2268], "bonded_neighbours_Å": {"Ge4": "Ge7 2.49, Ge16 2.49, Ge8 2.49", "Ge8": "Ge5 2.46, Ge20 2.48, Ge4 2.49, P83 2.55", "P83": "Si88 2.27, Si84 2.27, Si92 2.28, Ge8 2.55", "Si84": "H86 1.48, H85 1.48, H87 1.49, P83 2.27"}, "loewdin_charges_e": {"Ge4": -0.17, "Ge8": 0.1, "P83": -0.07, "Si84": 0.52, "mean of all atoms": 0.03}, "gap_eV": {"r²SCAN+rVV10": 1.61, "HSE06-D3(BJ)": 1.99}, "dipole_e_Å": 0.54}, {"state": "the saddle", "is": "a saddle", "energy_eV": -0.62, "lengths_Å": {"P83–Ge8": 2.39, "Si84–Ge4": 2.7, "P83–Si84": 2.48}, "angles_deg": {"Si84–P83–Ge8": 99, "P83–Si84–Ge4": 77}, "imaginary_wavenumber_per_cm": 145, "stiff_vibrations_per_cm": [2046, 2114, 2197], "bonded_neighbours_Å": {"Ge4": "Ge8 2.45, Ge7 2.47, Ge16 2.47, Si84 2.70", "Ge8": "P83 2.39, Ge5 2.44, Ge20 2.45, Ge4 2.45", "P83": "Si88 2.26, Si92 2.26, Si84 2.48, Ge8 2.39", "Si84": "H86 1.49, H85 1.50, H87 1.51, P83 2.48, Ge4 2.70"}, "loewdin_charges_e": {"Ge4": -0.1, "Ge8": 0.06, "P83": -0.08, "Si84": 0.45, "mean of all atoms": 0.03}, "gap_eV": {"r²SCAN+rVV10": 1.92, "HSE06-D3(BJ)": 2.31}, "dipole_e_Å": 0.14}, {"state": "the path's end", "is": "a minimum", "energy_eV": -1.56, "lengths_Å": {"P83–Ge8": 2.38, "Si84–Ge4": 2.4, "P83–Si84": 3.6}, "stiff_vibrations_per_cm": [2208, 2222, 2229], "bonded_neighbours_Å": {"Ge4": "Si84 2.40, Ge7 2.44, Ge16 2.45, Ge8 2.46", "Ge8": "P83 2.38, Ge5 2.45, Ge4 2.46, Ge20 2.48", "P83": "Si88 2.24, Si92 2.24, Ge8 2.38", "Si84": "H85 1.48, H86 1.48, H87 1.48, Ge4 2.40"}, "loewdin_charges_e": {"Ge4": -0.03, "Ge8": 0.1, "P83": -0.23, "Si84": 0.42, "mean of all atoms": 0.03}, "gap_eV": {"r²SCAN+rVV10": 2.01, "HSE06-D3(BJ)": 2.4}, "dipole_e_Å": -0.07}]}, "structures": {"about": "Positions in Å of the reacting groups and the atoms that hold them, with the vacuum along +z. The slab is periodic in its plane, so two bonded atoms may be printed a cell apart. The minima and saddles are r²SCAN+rVV10's.", "the path's start": "Ge4 1.94 3.92 15.58; Ge5 6.01 4.24 15.16; Ge7 0.11 5.57 15.20; Ge8 3.86 5.43 15.11; Ge16 2.01 2.90 13.31; Ge20 4.00 7.10 13.28; P83 4.09 6.31 17.49; Si84 3.16 4.67 18.76; H85 1.69 4.72 18.63; H86 3.74 3.36 18.39; H87 3.54 5.01 20.16; Si88 3.11 8.06 18.57; H89 1.65 7.97 18.39; H90 3.45 7.87 20.00; H91 3.70 9.33 18.08; Si92 6.09 6.40 18.57; H93 6.79 7.64 18.18; H94 5.79 6.42 20.02; H95 6.87 5.19 18.24", "the saddle": "Ge4 2.02 4.09 15.40; Ge5 6.02 4.24 15.14; Ge7 0.09 5.60 15.18; Ge8 3.96 5.55 15.08; Ge16 1.98 2.83 13.28; Ge20 4.01 7.15 13.23; P83 3.71 5.93 17.43; Si84 2.49 3.86 18.05; H85 1.12 3.27 18.15; H86 3.54 2.82 17.95; H87 2.60 4.39 19.46; Si88 2.72 7.62 18.55; H89 1.28 7.70 18.21; H90 2.88 7.22 19.97; H91 3.43 8.89 18.32; Si92 5.56 5.88 18.72; H93 6.10 7.26 18.87; H94 5.12 5.37 20.04; H95 6.57 4.99 18.12", "the path's end": "Ge4 2.05 4.23 15.26; Ge5 6.01 4.26 15.19; Ge7 0.05 5.63 15.20; Ge8 4.02 5.69 15.31; Ge16 2.01 2.82 13.26; Ge20 4.01 7.12 13.29; P83 3.90 6.23 17.62; Si84 2.17 3.09 17.36; H85 1.64 1.70 17.26; H86 3.58 3.01 17.80; H87 1.36 3.83 18.37; Si88 3.36 8.26 18.40; H89 1.89 8.41 18.51; H90 3.93 8.21 19.78; H91 3.94 9.43 17.71; Si92 5.94 6.27 18.54; H93 6.73 7.50 18.28; H94 5.70 6.16 20.00; H95 6.73 5.09 18.10"}, "run_times": ["relaxations with the learned potential PET-MAD and D3(BJ) (82 atoms): 18 s on 8 vCPUs (Intel Xeon).", "search for the step's paths with the learned potential PET-MAD and D3(BJ) (95 atoms): 2,820 s on 16 vCPUs (AMD EPYC).", "r²SCAN+rVV10 relaxation in our DFT code, with the learned potential PET-MAD choosing the steps, 7 runs (82 to 95 atoms): 70 to 303 s each on 16 vCPUs (AMD EPYC, Intel Xeon).", "r²SCAN+rVV10 single point in our DFT code, with a search for lower electronic states, 10 runs (82 to 95 atoms): 110 to 411 s each on 16 vCPUs (AMD EPYC, AMD EPYC 9755, Intel Xeon).", "r²SCAN+rVV10 relaxation of a molecule in our DFT code, with the learned potential PET-MAD choosing the steps (13 atoms): 33 s on 8 vCPUs (AMD EPYC).", "r²SCAN+rVV10 single point of a molecule in our DFT code, with a search for lower electronic states (13 atoms): 25 s on 8 vCPUs (AMD EPYC).", "r²SCAN+rVV10 search for saddles and their ends in our DFT code, with the learned potential PET-MAD choosing the steps (95 atoms): 1,486 s on 16 vCPUs (Intel Xeon).", "search for the lowest product with the learned potential PET-MAD and D3(BJ) (95 atoms): 253 s on 16 vCPUs (Intel Xeon).", "rev-vdW-DF2 single point in our DFT code, with a search for lower electronic states, 2 runs (82 to 95 atoms): 129 to 182 s each on 16 vCPUs (AMD EPYC, Intel Xeon).", "RPBE single point in our DFT code, with a search for lower electronic states, 2 runs (82 to 95 atoms): 159 to 160 s each on 16 vCPUs (Intel Xeon).", "HSE06-D3(BJ) single point in our DFT code, with a search for lower electronic states (95 atoms): 685 s on 16 vCPUs (AMD EPYC).", "ωB97M-V single point in our DFT code, with a search for lower electronic states (95 atoms): 5,747 s on 16 vCPUs (AMD EPYC 9755).", "rev-vdW-DF2 single point of a molecule in our DFT code, with a search for lower electronic states (13 atoms): 19 s on 8 vCPUs (AMD EPYC).", "RPBE single point of a molecule in our DFT code, with a search for lower electronic states (13 atoms): 13 s on 8 vCPUs (AMD EPYC).", "HSE06-D3(BJ) single point of a molecule in our DFT code, with a search for lower electronic states (13 atoms): 27 s on 8 vCPUs (AMD EPYC).", "HSE06-D3(BJ) single point in our DFT code, with a search for lower electronic states (82 atoms): 23 s on one H200.", "rev-vdW-DF2 single points on 3 structures in our DFT code, with a search for lower electronic states (95 atoms): 650 s on 16 vCPUs (Intel Xeon).", "RPBE single points on 3 structures in our DFT code, with a search for lower electronic states (95 atoms): 308 s on 16 vCPUs (AMD EPYC).", "HSE06-D3(BJ) single points on 3 structures in our DFT code, with a search for lower electronic states (95 atoms): 2,835 s on 16 vCPUs (AMD EPYC).", "r²SCAN+rVV10 force constants by finite differences in our DFT code, 4 runs (82 to 95 atoms): 572 to 2,914 s each on 16 vCPUs (AMD EPYC, Intel Xeon).", "r²SCAN+rVV10 force constants by finite differences in our DFT code (13 atoms): 359 s on 8 vCPUs (AMD EPYC).", "single points of a molecule or a capped cluster in HSE06-D3(BJ), ωB97M-V, r²SCAN+rVV10, in a triple-zeta basis, in our DFT code, 5 runs (13 to 31 atoms): 7 to 133 s each on 8 vCPUs (AMD EPYC, Intel Xeon)."]}